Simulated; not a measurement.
{"formula": "Nb3VC2P2", "space_group": "P3m1", "property": "relaxed structure and formation energy", "method": {"name": "r²SCAN", "program": "dft", "known_error": "On compounds other than oxides and halides in our tests, it missed measured formation enthalpies by 0.06 eV per atom and volumes by 1.6% on average. Its competing phases and elements may have used any of our builds. Put on one zero, their energies agreed within 0.13 meV per atom in nine of ten, but about one magnetic run in fifty ended in another state."}, "notes": ["A learned potential took the relaxation's first steps, and DFT finished it. No distortion of lower symmetry was looked for, except any that an order of spins or orbitals brings, so the crystal may be unstable against one.", "The hull is built from a list of measured and predicted phases of these elements, in the same method. Most of those were relaxed by a learned potential and then loosely by DFT, which in a few left the potential's cell as it was.", "In our tests the cohesive energies of 22 transition metals missed by 0.4 eV per atom on average, and a compound carries its elements' errors in proportion.", "The states at the Fermi level are averaged over about 0.1 eV.", "A label such as Nb1 counts that element's sites, in the structure's order.", "Our list of phases has no other structure of this formula, so none was compared."], "values": {"formation_energy_eV_per_atom": -0.841, "energy_above_hull_meV_per_atom": 51, "cohesive_energy_eV_per_atom": 6.59, "band_gap_eV": 0.0, "states_at_fermi_level_per_eV_per_atom": 0.36, "unenhanced_sommerfeld_coefficient_mJ_per_K2_per_mol_of_atoms": 0.85, "density_g_per_cm3": 6.63, "volume_Å3_per_atom": 13.01, "magnetic_order": "none", "dimensions_of_bonding": 3, "is_polar": true, "nearest_neighbours_Å": {"V–C": 2.12, "Nb–C": 2.21, "V–P": 2.46, "Nb–P": 2.56}, "neighbours": {"Nb1": "3 C at 2.22 Å, 3 P at 2.56 Å, 3 V at 2.87 Å and 7 Nb (6 at 3.25 and 1 at 3.50 Å) [NbC₃P₃ octahedron, angles 79 to 94°]", "Nb2": "3 C at 2.21 Å, 3 P at 2.57 Å and 10 Nb (3 at 3.01, 6 at 3.25 and 1 at 3.50 Å) [NbC₃P₃ octahedron, angles 79 to 95°]", "Nb3": "3 C at 2.22 Å, 3 P at 2.57 Å, 9 Nb (3 at 3.01 and 6 at 3.25 Å) and 1 V at 3.34 Å [NbC₃P₃ octahedron, angles 79 to 94°]", "V": "3 C at 2.12 Å, 3 P at 2.46 Å, 4 Nb (3 at 2.87 and 1 at 3.34 Å) and 6 V at 3.25 Å [VC₃P₃ octahedron, angles 83 to 100°]", "C1": "6 Nb (3 at 2.21 and 3 at 2.22 Å)", "C2": "3 V at 2.12 Å and 3 Nb at 2.22 Å", "P1": "3 V at 2.46 Å and 3 Nb at 2.57 Å", "P2": "6 Nb (3 at 2.56 and 3 at 2.57 Å)"}, "lowest_mixture_of_other_formulas": [{"formula": "Nb3CP2", "space_group": "P6_3/mmc", "share_of_atoms": 0.75, "formation_energy_eV_per_atom": -0.986, "structure_is_from": "our own calculations"}, {"formula": "V6C5", "space_group": "P3_112", "share_of_atoms": 0.229, "formation_energy_eV_per_atom": -0.662, "structure_is_from": "the Materials Project"}, {"formula": "C", "share_of_atoms": 0.021}], "energy_above_that_mixture_meV_per_atom": 51}, "structure": {"cell": {"a": 3.254, "c": 11.351}, "sites": [["Nb", "1a", 0, 0, 0], ["Nb", "1a", 0, 0, 0.3082], ["Nb", "1b", "1/3", "2/3", 0.5149], ["V", "1b", "1/3", "2/3", 0.8088], ["C", "1c", "2/3", "1/3", 0.4113], ["C", "1c", "2/3", "1/3", 0.8952], ["P", "1a", 0, 0, 0.6692], ["P", "1b", "1/3", "2/3", 0.1537]], "relaxed_in": "r²SCAN", "before_relaxation": {"source": "a calculated one from the Open Quantum Materials Database", "space_group": "P3m1", "cell": {"a": 3.255, "c": 11.433}, "sites": [["Nb", "1a", 0, 0, 0], ["Nb", "1a", 0, 0, 0.3083], ["Nb", "1b", "1/3", "2/3", 0.516], ["V", "1b", "1/3", "2/3", 0.8092], ["C", "1c", "2/3", "1/3", 0.412], ["C", "1c", "2/3", "1/3", 0.8944], ["P", "1a", 0, 0, 0.6704], ["P", "1b", "1/3", "2/3", 0.1537]]}}, "notes_on_the_results": {"notes": ["Through its 3 C and 3 P, Nb1 shares a face with 1 Nb, edges with 6 Nb and 3 V, and corners with 6 Nb (Nb–P–Nb 137°) and 3 V. Through its 3 C and 3 P, Nb2 shares a face with 1 Nb, edges with 9 Nb, and corners with 9 Nb (Nb–C/P–Nb 137 to 180°). Through its 3 C and 3 P, Nb3 shares a face with 1 V, edges with 9 Nb, and corners with 3 Nb (Nb–C–Nb 180°) and 6 V. Through its 3 C and 3 P, V shares a face with 1 Nb, edges with 3 Nb and 6 V, and corners with 9 Nb.", "The formation energy is relative to bcc Nb, bcc V, graphite and black P (measured enthalpies usually start from red P or else from white P, which lies higher).", "No lower state came from starting with parallel or opposed spins."]}, "run_times": {"relaxation_and_ground_state": ["The learned potential PET-OMat, first guess at the structure, which DFT may not use (8 atoms): 8 s on 4 vCPUs (Intel Xeon).", "r²SCAN single point, 9 runs (8 atoms): from 7 s (432 k-points, light settings) to 22 s (576 k-points, light settings) on 4 vCPUs, summing to 1.9 min.", "r²SCAN single point, 3 runs (16 atoms, spin-polarised, light settings): from 12 s (225 k-points) to 26 s (288 k-points) on 16 vCPUs (AMD EPYC), summing to 55 s.", "r²SCAN relaxation (8 atoms, 450 k-points, 5 steps): 8 s on 16 vCPUs (AMD EPYC).", "r²SCAN single point with band energies (8 atoms, 576 k-points, bands at 230 k-points): 11 s on 16 vCPUs (AMD EPYC).", "Together these used 28 vCPU-minutes."]}}